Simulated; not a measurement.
{"formula": "Be2SnSiAs4", "space_group": "I-4", "property": "point defect", "of": {"defect": "interstitial H"}, "method": {"name": "r²SCAN supercell at one k-point, searched from several starting structures in PBEsol, corrected for its size, and set against HSE06's band edges", "program": "VASP 6.6.1, with our DFT code for the band edges and the permittivity, and pydefect 0.10.1 for the correction", "known_error": "Hydrogen's levels were 0.07 eV from measured ones on average in eight semiconductors; formation energies were 0.5 eV off for Schottky and Frenkel pairs, nearly all in halides, and a like calculation of neutral oxygen vacancies was 0.8 eV off."}, "notes": ["Charges from +1 to −1 were calculated, in a supercell of 48 atoms whose images lie 10.2 Å apart. There, at one mean-value k-point, away from Γ, VASP relaxed ten defect structures with PBEsol, and then, with r²SCAN, the best at each charge that the defect held. A relaxation stops, often at its first step in the second functional, once it is predicted to gain under 4 meV more in the first or 8 meV in the second, and that gain is counted. One that runs out of steps may have up to 50 meV left. The size correction (after Kumagai and Oba) uses a static permittivity of 12.0 to 12.1 by axis.", "H₂ is taken as no richer than at 1000 K and 1 bar, and all else is at 0 K.", "Only its likeliest places were calculated, so a lower one may have been missed. Only the nearest neighbours are listed, so longer bonds may be left out.", "The remaining notes are on the crystal's structure and ground state.", "With spin–orbit coupling a gap in r²SCAN is usually too narrow, so it needn't be nearer the real one than the gap without."], "values": {"host_band_gap_eV": 1.31, "stable_charges": [1, -1], "transition_levels": [{"charges": "+1/-1", "above_valence_band_eV": 0.73, "below_conduction_band_eV": 0.58}], "formation_energy_with_fermi_level_at_valence_band_top_eV": {"+1": 1.29, "-1": 2.76}, "formation_energy_with_fermi_level_in_mid_gap_eV": 1.95, "growth_for_these_energies": {"favours_the_defect": "most", "chemical_potentials_from_elements_at_0_K_eV": {"H": -0.71}, "in_equilibrium_with": ["H₂ gas at 1000 K and 1 bar"]}}, "structure": {"cell": {"a": 5.475, "c": 10.974}, "sites": [["Be", "2a", 0, 0, 0], ["Be", "2c", 0, 0.5, 0.25], ["Sn", "2b", 0, 0, 0.5], ["Si", "2d", 0, 0.5, 0.75], ["As", "8g", 0.2164, 0.23, 0.1322]], "relaxed_in": "r²SCAN", "starting_structure": "a calculated one from the Open Quantum Materials Database"}, "ground_state": {"method": "r²SCAN", "program": "our DFT code", "energy_above_hull_meV_per_atom": 14, "magnetic_order": "none"}, "notes_on_the_results": {"notes": ["Aligned by the mean electrostatic potential, HSE06's valence-band top lies 0.21 eV below r²SCAN's, and its conduction-band bottom 0.15 eV above r²SCAN's, whose gap is 0.95 eV with the supercell's settings. These values leave out spin–orbit coupling, which narrows the ground state's gap by 0.10 eV. Unless it is said below, a deep level stays put while those edges move, so its depth changes by that edge's shift.", "The level (+1/−1) takes more than one electron at once (negative U), and there the charge 0 lies 0.55 eV higher by a hydrogen-like estimate.", "At a charge of +1, it has 1 As at 1.55 Å and 1 Be at 1.68 Å. At a charge of −1, it has 1 Si at 1.53 Å.", "The remaining notes are on the crystal's structure and ground state.", "At its size, the gap in r²SCAN is typically 20 to 40% too narrow, by our tests, and can be under half the real one."]}, "run_times": {"this_property": ["Our DFT code, r²SCAN single point (8 atoms, 75 k-points): 7 s on 4 vCPUs (AMD EPYC).", "Our DFT code, HSE06 single point with band energies (8 atoms, 5×5×5 k-mesh, bands at 4 k-points): 92 s on 16 vCPUs (AMD EPYC).", "Our DFT code, r²SCAN single point with band energies (8 atoms, 128 k-points, bands at 4 k-points): 9 s on 4 vCPUs (AMD EPYC).", "Our DFT code, r²SCAN DFPT Γ-point phonons, permittivity and Born charges with their ground state (8 atoms, 128 k-points, 432-point k-mesh for the density and further k-points of its own for the field's response): 82 s on 16 vCPUs (AMD EPYC).", "pydefect, finite-size charge corrections, 10 runs: 2 s each on 4 vCPUs (Intel Xeon), summing to 20 s.", "Its runs, timed or not, include those on the perfect crystal, and any on an element, but not those behind its hull of competing phases."]}}